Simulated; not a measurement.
{"formula": "TlAgTe2", "space_group": "I-4m2", "property": "relaxed structure and ground state", "method": {"name": "r²SCAN+rVV10", "program": "dft", "spin_orbit_shift_from": {"band gap": "r²SCAN+rVV10+SOC", "formation energy": "r²SCAN+rVV10+SOC"}, "in_general": "The crystal is relaxed with density functional theory in a plane-wave PAW code, using r²SCAN+rVV10, with spin. That is r²SCAN, a meta-GGA functional, with the nonlocal rVV10 term for dispersion forces. DFT starts from a learned potential's guess (PET-MAD or PET-OMat) where that lies near the starting structure, and from the starting structure too where the guess goes far. A few collinear magnetic orders are tried wherever a moment survives, and the relaxation keeps the starting symmetry unless such an order lowers it. All this is at 0 K, for perfectly ordered crystals, without zero-point energy, spin–orbit coupling or a Hubbard U."}, "caution": "Some of these results are doubtful; see the notes after them.", "structure": {"cell": {"a": 3.516, "c": 18.803}, "sites": [["Tl", "2a", 0, 0, 0], ["Ag", "2c", 0, 0.5, 0.25], ["Te", "4e", 0, 0, 0.3653]], "relaxed_in": "r²SCAN+rVV10", "starting_structure": "a calculated one from the Materials Project", "before_relaxation": {"space_group": "I-4m2", "cell": {"a": 3.569, "c": 19.01}, "sites": [["Tl", "2a", 0, 0, 0], ["Ag", "2c", 0, 0.5, 0.25], ["Te", "4e", 0, 0, 0.3653]]}}, "values": {"volume_Å3_per_atom": 29.06, "density_g_per_cm3": 8.11, "formation_energy_eV_per_atom": -0.035, "cohesive_energy_eV_per_atom": 2.67, "band_gap_eV": 0.0, "formation_energy_with_spin_orbit_eV_per_atom": -0.011, "band_gap_with_spin_orbit_eV": 0.0, "magnetic_order": "none"}, "notes_on_the_results": {"notes": ["Relaxed TlAgTe₂: space group I-4m2, 4 atoms in the primitive cell, 29.06 Å³ per atom, 8.11 g/cm³", "Neighbours: Tl has 4 Tl at 3.52 Å and 8 Te at 3.55 Å. Ag has 4 Te at 2.79 Å and 4 Ag at 3.52 Å. Te has 2 Ag at 2.79 Å (78° apart) and 4 Tl at 3.55 Å.", "Formation energy: −0.035 eV per atom, from hcp Tl (space group P6_3/mmc), fcc Ag (space group Fm-3m) and trigonal Te (space group P3_121).", "Magnetism: no moments. No lower state came from starting with parallel spins.", "Band gap (r²SCAN+rVV10): none, so it is a metal. The density of states at the Fermi level, averaged over about 0.1 eV, is 0.34 per eV per atom.", "In r²SCAN+rVV10 it is a metal with spin–orbit coupling and without it. The coupling lowers the density of states at the Fermi level by 0.02 per eV per atom, to 0.32.", "In r²SCAN+rVV10 the coupling raises the formation energy by 0.024 eV per atom, to −0.011."], "on_the_method": {"caveats": ["This structure dates from 1964 and is doubtful: its published cell changes greatly when it is relaxed."]}}, "run_times": {"this_calculation": ["The learned potential PET-MAD, first guess at the structure, which DFT may not use (4 atoms): 10 s on 4 vCPUs (AMD EPYC).", "r²SCAN+rVV10 single point, 4 runs (4 atoms): from 4 s (288 k-points, light settings) to 21 s (288 k-points, spin-polarised, light settings) on 4 vCPUs (AMD EPYC), summing to 48 s.", "r²SCAN+rVV10 relaxation (4 atoms, 324 k-points, 9 steps): 2.2 min on 4 vCPUs (Intel Xeon).", "r²SCAN+rVV10 relaxation (4 atoms, 2,048 k-points, 5 steps): 57 s on 16 vCPUs (Intel Xeon).", "r²SCAN+rVV10 single point with band energies (4 atoms, 512 k-points, bands at 198 k-points): 20 s on 4 vCPUs (AMD EPYC).", "r²SCAN+rVV10 single point with density of states (4 atoms, 1,152 k-points): 40 s on 4 vCPUs (Intel Xeon).", "r²SCAN+rVV10+SOC single point with density of states (4 atoms, 1,152 k-points): 42 s on 16 vCPUs (Intel Xeon).", "Together these used 43 vCPU-minutes."]}}